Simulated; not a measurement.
{"material": "amorphous SiO₂/largely crystalline HfO₂ with an oxide layer of 75% Al and 25% La", "family": "dipole layers between amorphous silica and largely crystalline hafnia", "design": {"dopant": "Al", "codopant": "La", "share": 25}, "added_cations_1e14_per_cm2": {"Al": 5.44, "La": 1.81}, "method": "Learned potentials made this structure. NEP89 quenched the two films, and PET-MAD relaxed them, and then, with every mass set to 25 u, melted the middle of the stack at 5000 K, held it at 3200 K for 4.5 ps, cooled it to 1400 K in 9 ps and then to 100 K, and relaxed it. r²SCAN at 500 eV (PAW, Γ point, dipole correction) then relaxed it for up to 12 steps, towards 0.12 eV/Å. Atoms tagged 0 stayed where the potentials put them, and those tagged 2 moved as one body. The undoped stacks' and crystalline oxides' values were calculated beforehand in the DFT code, with the same PAW files. A threshold shift is the vacuum step of a blank, which is the same stack with a layer of HfO₂, less this stack's.", "check_against_measurements": "This method missed its check: for six elements, differences between mean shifts were 0.32 V off, where 0.25 was allowed and predicting no change gives 0.44. That supports a large change's direction, and not its size. The other quantities are unchecked. Measured with Al alone, in other stacks: +40 mV for each 10¹⁴/cm² (Suarez-Segovia et al., IEEE Electron Device Letters), and +0.12 V for 0.56 nm of its oxide (Zheng et al., IEEE Transactions on Electron Devices, 2022).", "limits": "There is no silicon channel, gate metal or fixed charge, and the layer was put at the interface by hand. The potentials have no explicit long-range electrostatics. PET-MAD's energies favour large dipoles more than r²SCAN's do, so it probably exaggerates differences between layers. The slab's free faces can set its gap. The melt's height is fixed by an assumed volume for each oxide, which the added thickness mostly repeats.", "note": "This is one small glass. Its step scatters from glass to glass by 0.6 to 1.2 V, depending on the layer, so only the mean of many is a prediction. A state's shares are as the DFT code divides it among the atoms, and another division would give other shares.", "zero_of_the_shifts": "The blank only adds HfO₂ to HfO₂, which should shift nothing, yet its vacuum step lies 0.26 ± 0.05 V from that of the stack with no layer, for an unknown cause. So the zero of these shifts is unsure by about that much, and those from the blank were mostly more negative than the measured ones. This layer's mean shift is negative from the blank and positive from the stack with no layer, so the calculation doesn't show which way it moves a threshold.", "threshold_shift_of_all_cells_V": {"mean": -0.22, "standard_error": 0.081, "cells": 126, "mean_from_the_stack_with_no_layer": 0.052}, "r2SCAN": {"vacuum_step_hafnia_less_silica_eV": -1.274, "slab_gap_eV": 4.485, "highest_filled_state_shares": {"O": 0.95, "Si": 0.03, "Hf": 0.01, "Al": 0.01, "La": 0.0}, "lowest_empty_state_shares": {"O": 0.32, "Si": 0.02, "Hf": 0.27, "Al": 0.03, "La": 0.36}, "threshold_shift_V": -0.144, "largest_force_left_eV_per_angstrom": 0.089, "dopants": {"Al": {"effective_coordination_number": 4.39, "oxygen_bond_angstrom": 1.798, "share_of_its_oxygens_on_Si": 0.33, "share_of_its_oxygens_on_Hf": 0.75}, "La": {"effective_coordination_number": 5.23, "oxygen_bond_angstrom": 2.454, "share_of_its_oxygens_on_Si": 0.69, "share_of_its_oxygens_on_Hf": 0.69}}, "Si_O_Si_bridges": 41, "oxygens_on_one_Si": 14, "O_O_bonds": 0}, "structure_from_the_learned_potentials": {"cell_angstrom": [10.5, 10.5, 29.0], "elements": "O O O O O O Si O O O O O Si Si O O Si O O Si O O Si Si O O O Si O Si Si O O O O O Si O O O Si O O Si Si Si O Si Si Si Si Si O O Si Si O O O O O Si O O Si O O O O O O O Hf O Hf Hf O Hf Hf Hf O Hf O O O O O O O Hf Hf O Hf Hf O O O O Hf O O O Hf O O O O Hf O O O O O Hf O O O Hf Hf Hf O Hf O O O Hf Hf O O O O O O O O O O Hf Hf O O O Hf O Al O O O O Al O O O O Al O Al O Al La Al O O La", "tags": "11011101000011110100001111110101011001101010001011111001111110011000000121112121222212212121211121221121211211122111211112222122112212222121112211111111111111111111", "positions_angstrom": [[0.398, 2.909, 15.184], [4.522, 0.659, 13.676], [5.738, 10.232, 6.373], [6.889, 4.502, 12.929], [8.803, 6.601, 16.889], [4.176, 0.63, 10.958], [6.43, 6.566, 7.601], [5.701, 6.568, 14.025], [1.25, 0.537, 7.486], [0.655, 1.933, 5.366], [3.642, 8.702, 6.811], [6.142, 5.999, 9.123], [7.848, 3.628, 13.891], [5.244, 6.975, 10.045], [10.063, 1.335, 9.139], [5.962, 9.622, 12.434], [0.728, 7.141, 8.002], [2.227, 1.78, 9.568], [9.621, 7.134, 5.456], [8.644, 1.46, 8.341], [10.139, 5.967, 7.76], [3.02, 0.403, 5.693], [5.54, 5.452, 12.832], [9.987, 0.165, 12.363], [7.919, 7.793, 11.934], [6.38, 1.652, 11.785], [2.443, 5.991, 13.513], [2.853, 4.404, 13.529], [0.461, 9.756, 5.261], [6.987, 8.923, 11.33], [0.999, 1.764, 8.523], [5.146, 6.241, 11.468], [2.16, 6.698, 7.35], [0.881, 7.537, 9.605], [9.41, 3.622, 13.312], [4.944, 6.432, 6.887], [1.363, 0.512, 5.87], [7.741, 2.149, 9.536], [9.235, 9.644, 13.326], [7.773, 0.113, 8.114], [3.257, 0.491, 9.648], [8.379, 9.39, 5.944], [0.484, 1.19, 13.202], [7.14, 9.61, 7.001], [4.124, 10.233, 6.751], [3.674, 7.267, 7.522], [9.06, 1.382, 11.76], [10.28, 2.947, 6.351], [1.831, 7.48, 13.273], [8.901, 8.228, 16.409], [1.391, 8.736, 10.6], [7.691, 1.268, 10.911], [1.554, 3.616, 12.903], [0.056, 8.493, 7.407], [9.87, 8.713, 5.954], [5.194, 0.616, 12.234], [0.288, 9.748, 11.254], [2.257, 8.094, 11.839], [1.942, 6.085, 16.347], [4.32, 4.348, 12.868], [7.708, 10.171, 10.622], [9.252, 5.818, 6.404], [8.962, 2.128, 6.889], [5.949, 8.391, 10.234], [0.329, 2.756, 13.559], [9.746, 4.379, 5.76], [3.961, 7.389, 9.117], [6.796, 8.162, 7.665], [7.65, 5.815, 6.809], [4.055, 0.388, 8.244], [0.745, 3.134, 7.666], [2.388, 9.646, 9.739], [5.175, 6.763, 22.209], [8.742, 4.351, 19.906], [4.654, 0.304, 18.346], [6.95, 6.344, 15.747], [5.174, 2.879, 23.683], [6.873, 8.499, 19.42], [3.424, 4.175, 23.313], [1.785, 8.882, 16.434], [1.675, 2.879, 23.685], [6.926, 9.426, 23.31], [10.425, 0.396, 21.924], [6.924, 2.925, 21.728], [7.08, 2.305, 17.782], [5.177, 8.131, 23.68], [5.174, 0.071, 23.735], [1.748, 4.437, 19.887], [3.422, 2.924, 21.728], [1.703, 5.965, 18.431], [3.425, 9.425, 23.31], [7.948, 4.275, 15.5], [6.922, 4.175, 23.312], [0.043, 3.379, 19.661], [2.694, 9.938, 18.93], [3.926, 9.658, 16.654], [3.425, 0.397, 21.921], [5.133, 1.736, 19.932], [8.672, 6.761, 22.21], [10.428, 8.176, 21.724], [9.028, 1.288, 16.526], [8.432, 9.642, 20.078], [10.425, 9.423, 23.311], [1.706, 1.845, 20.132], [3.426, 5.648, 21.923], [1.288, 0.279, 16.628], [0.069, 10.469, 18.994], [1.674, 6.761, 22.208], [1.628, 7.217, 20.14], [7.334, 2.202, 14.461], [8.51, 6.51, 14.31], [8.675, 8.13, 23.681], [8.674, 0.072, 23.739], [6.994, 3.299, 19.576], [5.182, 4.272, 19.775], [3.503, 7.098, 18.177], [10.425, 2.923, 21.73], [8.5, 0.525, 18.469], [10.201, 8.605, 19.585], [3.441, 3.128, 19.591], [5.08, 9.483, 19.814], [5.176, 1.512, 22.21], [3.426, 8.174, 21.726], [1.674, 5.321, 23.736], [5.174, 5.321, 23.737], [5.208, 5.815, 18.412], [1.674, 1.511, 22.212], [8.676, 2.88, 23.685], [6.397, 7.374, 17.737], [7.107, 4.964, 18.203], [8.671, 5.321, 23.739], [6.923, 5.647, 21.923], [0.853, 7.908, 17.972], [6.928, 8.176, 21.725], [1.674, 8.13, 23.679], [6.927, 0.399, 21.922], [1.675, 0.07, 23.738], [3.453, 8.295, 19.729], [10.424, 4.175, 23.314], [3.259, 1.781, 18.082], [5.26, 7.021, 20.098], [8.681, 7.067, 19.784], [8.676, 1.512, 22.213], [10.422, 5.647, 21.925], [9.058, 7.878, 13.271], [10.323, 8.394, 15.655], [2.44, 8.408, 14.507], [3.361, 4.574, 17.978], [5.089, 5.554, 16.319], [0.236, 1.674, 16.388], [8.639, 1.862, 19.977], [10.378, 5.06, 18.172], [0.238, 7.209, 13.271], [7.484, 8.417, 15.578], [3.398, 5.034, 16.248], [0.501, 2.344, 17.991], [8.716, 5.68, 18.612], [3.016, 3.906, 15.037], [7.732, 2.476, 16.159], [10.38, 5.563, 15.237], [1.602, 0.879, 18.565], [8.852, 8.983, 17.822], [6.645, 10.248, 18.123], [5.014, 9.198, 14.717]]}, "structure_after_r2SCAN": {"cell_angstrom": [10.5, 10.5, 29.0], "elements": "O O O O O O Si O O O O O Si Si O O Si O O Si O O Si Si O O O Si O Si Si O O O O O Si O O O Si O O Si Si Si O Si Si Si Si Si O O Si Si O O O O O Si O O Si O O O O O O O Hf O Hf Hf O Hf Hf Hf O Hf O O O O O O O Hf Hf O Hf Hf O O O O Hf O O O Hf O O O O Hf O O O O O Hf O O O Hf Hf Hf O Hf O O O Hf Hf O O O O O O O O O O Hf Hf O O O Hf O Al O O O O Al O O O O Al O Al O Al La Al O O La", "tags": "11011101000011110100001111110101011001101010001011111001111110011000000121112121222212212121211121221121211211122111211112222122112212222121112211111111111111111111", "positions_angstrom": [[0.07, 3.086, 15.233], [4.382, 0.849, 13.637], [5.738, 10.232, 6.373], [6.632, 4.577, 12.917], [8.376, 6.878, 16.98], [4.19, 0.697, 10.924], [6.43, 6.566, 7.601], [5.444, 6.624, 14.028], [1.25, 0.537, 7.486], [0.655, 1.933, 5.366], [3.642, 8.702, 6.811], [6.142, 5.999, 9.123], [7.543, 3.722, 13.918], [5.214, 6.953, 10.052], [10.06, 1.342, 9.138], [5.85, 9.732, 12.497], [0.728, 7.141, 8.002], [2.224, 1.788, 9.56], [9.621, 7.134, 5.456], [8.644, 1.46, 8.341], [10.139, 5.967, 7.76], [3.02, 0.403, 5.693], [5.277, 5.501, 12.857], [9.914, 0.275, 12.361], [7.828, 7.907, 12.009], [6.332, 1.767, 11.801], [2.308, 6.163, 13.668], [2.592, 4.554, 13.651], [0.461, 9.756, 5.261], [6.865, 9.001, 11.401], [0.999, 1.764, 8.523], [4.969, 6.191, 11.433], [2.16, 6.698, 7.35], [0.85, 7.588, 9.604], [9.092, 3.668, 13.342], [4.944, 6.432, 6.887], [1.363, 0.512, 5.87], [7.706, 2.177, 9.491], [9.154, 9.781, 13.341], [7.773, 0.113, 8.114], [3.25, 0.502, 9.646], [8.379, 9.39, 5.944], [0.336, 1.348, 13.242], [7.14, 9.61, 7.001], [4.124, 10.233, 6.751], [3.674, 7.267, 7.522], [8.989, 1.454, 11.705], [10.28, 2.947, 6.351], [1.601, 7.594, 13.386], [8.49, 8.486, 16.467], [1.308, 8.793, 10.626], [7.606, 1.34, 10.888], [1.26, 3.834, 13.011], [0.056, 8.493, 7.407], [9.87, 8.713, 5.954], [5.136, 0.733, 12.238], [0.216, 9.854, 11.252], [2.051, 8.14, 11.932], [1.517, 6.339, 16.414], [4.04, 4.42, 12.957], [7.543, 10.243, 10.637], [9.252, 5.818, 6.404], [8.962, 2.128, 6.889], [5.875, 8.375, 10.318], [0.058, 2.9, 13.611], [9.746, 4.379, 5.76], [3.961, 7.389, 9.117], [6.796, 8.162, 7.665], [7.65, 5.815, 6.809], [4.055, 0.388, 8.244], [0.745, 3.134, 7.666], [2.382, 9.664, 9.814], [4.705, 7.147, 22.279], [8.275, 4.687, 19.96], [4.209, 0.642, 18.404], [6.588, 6.523, 15.796], [4.704, 3.263, 23.752], [6.401, 8.843, 19.502], [2.955, 4.559, 23.382], [1.372, 9.137, 16.476], [1.205, 3.264, 23.754], [6.456, 9.81, 23.38], [9.955, 0.781, 21.994], [6.455, 3.31, 21.798], [6.642, 2.598, 17.836], [4.707, 8.516, 23.75], [4.705, 0.456, 23.804], [1.299, 4.772, 19.954], [2.953, 3.309, 21.797], [1.272, 6.278, 18.509], [2.955, 9.81, 23.38], [7.591, 4.449, 15.516], [6.453, 4.56, 23.382], [-0.414, 3.71, 19.72], [2.261, 10.288, 19.008], [3.532, 9.976, 16.71], [2.955, 0.782, 21.99], [4.692, 2.101, 19.995], [8.203, 7.146, 22.28], [9.958, 8.56, 21.793], [8.615, 1.543, 16.605], [7.989, 9.96, 20.126], [9.955, 9.807, 23.381], [1.238, 2.198, 20.199], [2.956, 6.032, 21.993], [0.86, 0.528, 16.718], [-0.366, 10.792, 19.096], [1.204, 7.146, 22.278], [1.166, 7.561, 20.203], [6.974, 2.343, 14.538], [8.222, 6.714, 14.415], [8.205, 8.515, 23.751], [8.204, 0.456, 23.809], [6.532, 3.626, 19.623], [4.75, 4.632, 19.838], [3.049, 7.444, 18.229], [9.956, 3.307, 21.8], [8.067, 0.832, 18.551], [9.761, 8.92, 19.636], [3.002, 3.472, 19.653], [4.614, 9.834, 19.883], [4.706, 1.896, 22.279], [2.956, 8.559, 21.795], [1.205, 5.705, 23.805], [4.704, 5.706, 23.806], [4.775, 6.176, 18.477], [1.205, 1.896, 22.281], [8.206, 3.265, 23.754], [5.987, 7.7, 17.86], [6.667, 5.267, 18.196], [8.201, 5.706, 23.808], [6.454, 6.032, 21.992], [0.44, 8.226, 18.026], [6.458, 8.56, 21.794], [1.204, 8.514, 23.749], [6.457, 0.784, 21.992], [1.206, 0.455, 23.807], [2.992, 8.639, 19.795], [9.954, 4.56, 23.384], [2.8, 2.115, 18.163], [4.772, 7.371, 20.173], [8.237, 7.395, 19.846], [8.207, 1.897, 22.283], [9.953, 6.032, 21.994], [8.894, 8.028, 13.385], [9.913, 8.628, 15.697], [2.123, 8.608, 14.586], [2.94, 4.905, 18.052], [4.65, 5.933, 16.378], [-0.181, 1.911, 16.469], [8.176, 2.198, 20.049], [9.938, 5.378, 18.243], [0.023, 7.268, 13.41], [7.068, 8.609, 15.618], [2.995, 5.323, 16.311], [0.047, 2.657, 18.043], [8.26, 6.006, 18.677], [2.712, 4.086, 15.175], [7.321, 2.704, 16.226], [9.998, 5.698, 15.372], [1.159, 1.201, 18.653], [8.456, 9.311, 17.839], [6.205, 10.561, 18.202], [4.676, 9.448, 14.799]]}, "run_times": ["melt and quench of 2 cells with the learned potential PET-MAD, 64 runs (164 atoms): 3,128 to 5,920 s each on 4 vCPUs (AMD EPYC).", "r²SCAN relaxation, 128 runs (164 atoms): 128 to 1,549 s each on 16 vCPUs (AMD EPYC, Intel Xeon).", "HSE06 single point, 4 runs (164 atoms): 584 to 747 s each on 16 vCPUs (Intel Xeon)."]}